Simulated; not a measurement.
{"formula": "Ba2Mg2Zn15", "space_group": "R-3m", "property": "Bader charges", "method": {"name": "r²SCAN, with Bader's analysis of the density", "program": "our DFT code", "known_error": "In our tests on over 100 crystals, our DFT code's and VASP's mean charges of an element differed by 0.01 e in the median, and by about 0.3 e at most, in perchlorates, where our DFT code's match a calculation with all the electrons."}, "notes": ["Sites are numbered by element in the order of the structure's list, and are given only where an element's atoms differ by 0.05 e or more.", "A Bader charge is not an oxidation state: in a salt it's usually smaller, and in an alloy it also counts how the atoms share the space.", "Our own script averages the atoms' charges, and gives any maximum of the density on a bond between two like atoms of a non-metal or metalloid to those atoms.", "Electrons between the atoms, as in an electride, count as an atom's unless the density has a maximum there."], "values": {"mean_charges_e": {"Ba": 1.09, "Mg": 1.49, "Zn": -0.34}, "charges_of_unlike_sites_e": {"Zn1": -0.44, "Zn2": -0.31, "Zn3": -0.33}, "mean_basin_volumes_Å3": {"Ba": 25.5, "Mg": 6.6, "Zn": 18.7}, "electrons_outside_the_atoms_per_formula_unit": 0.08}, "structure": {"cell": {"a": 9.346, "c": 13.672}, "sites": [["Ba", "6c", 0, 0, 0.345], ["Mg", "6c", 0, 0, 0.1032], ["Zn", "9d", 0.5, 0, 0.5], ["Zn", "18f", 0.2823, 0, 0], ["Zn", "18h", 0.167, 0.833, 0.4903]], "relaxed_in": "r²SCAN", "starting_structure": "a calculated one from the Alexandria database"}, "ground_state": {"method": "r²SCAN", "program": "our DFT code", "energy_above_hull_meV_per_atom": 68, "magnetic_order": "none"}, "notes_on_the_results": {"notes": ["The density has maxima away from the nuclei, whose 0.08 electrons per formula unit belong to no atom."]}, "run_times": {"this_property": ["Our DFT code, r²SCAN single point with Bader charges (19 atoms, 7×7×7 k-mesh): 24 s on 16 vCPUs (Intel Xeon)."]}}